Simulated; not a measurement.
{"formula": "Ba2Mo3As3", "space_group": "P-6m2", "property": "vacancy", "of": {"defect": "As vacancy", "site": ["As", "3j", 0.4877, 0.5123, 0], "charge": 0}, "method": {"name": "r²SCAN supercell, relaxed in a fixed cell", "program": "dft", "known_error": "In 25 pure metals the vacancy's energy was 0.3 eV from the measured one on average and up to 1.1 eV off; no alloy or metallic compound was checked, and of magnetic compounds only two oxides, whose O vacancies were 0.3 and 0.9 eV too high."}, "notes": ["It is in a supercell of 48 atoms that repeats every 10.0 Å.", "In the compound the chemical potential of As is at most its element's, and wherever it is lower, the vacancy costs less by as much.", "An element's sites are numbered in the order in which the structure lists them."], "structure": {"cell": {"a": 9.979, "c": 4.508}, "sites": [["Ba", "1a", 0, 0, 0], ["Ba", "3k", 0.2051, 0.7949, 0.5], ["Mo", "3j", 0.7571, 0.2429, 0], ["Mo", "3k", 0.5783, 0.4217, 0.5], ["As", "3j", 0.4877, 0.5123, 0], ["As", "3k", 0.8476, 0.1524, 0.5]], "relaxed_in": "r²SCAN", "starting_structure": "a guess, made by putting other elements into another crystal's structure, and relaxing or resizing it with learned potentials"}, "values": {"formation_energy_with_its_atom_put_in_its_element_eV": 3.4, "the_same_with_no_atom_moved_eV": 3.57, "element_as": "black As (space group Cmce, not its usual form)", "change_of_net_moment_muB": 0.0}, "ground_state": {"method": "r²SCAN", "program": "dft", "energy_above_hull_meV_per_atom": 0, "magnetic_order": "none"}, "notes_on_the_results": {"notes": ["Of the sites that DFT relaxed, the cheapest is As1.", "Relaxing moves the nearest atoms: 4 Mo by 0.02 Å outwards.", "A learned potential (PET-OMat) gave DFT its first guesses, and found no other low minimum by pushing the atoms around this vacancy. Also relaxed: As2, 0.08 eV higher (its largest move is Ba's 0.15 Å)."]}, "run_times": {"this_property": ["The learned potential PET-OMat, relaxations of a supercell with a vacancy (47 atoms, 2 defect positions): 32 s on 16 vCPUs (AMD EPYC).", "r²SCAN relaxation in a fixed cell, 3 runs (18 k-points): from 43 s (47 atoms, 6 steps) to 65 s (48 atoms, 5 steps) on 16 vCPUs (Intel Xeon), summing to 2.6 min.", "r²SCAN single point, 9 runs: from 30 s (16 atoms, 540 k-points) to 3.7 min (47 atoms, 180 k-points) on 16 vCPUs, summing to 14 min.", "r²SCAN single point (16 atoms, 54 k-points): 13 s on 4 vCPUs (Intel Xeon).", "Together these used 4.5 vCPU-hours.", "Its runs, timed or not, include those on the perfect crystal, but not any shared ones behind its element's energy."]}}